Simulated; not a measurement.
{"formula": "BiSbP", "space_group": "P-1", "property": "electric field gradients and quadrupole couplings", "method": {"name": "r²SCAN+rVV10", "program": "dft", "known_error": "In our tests on 74 crystals, 83 quadrupole couplings of various elements lay typically 10% from the measured ones, and within 25% four times in five, though small ones can be far off."}, "notes": ["The gradients are for atoms at rest. Vzz is the tensor's principal value of largest size. A coupling is the size of eQVzz/h, for the isotope's tabulated quadrupole moment Q (Stone, IAEA, INDC(NDS)-0833, 2021, and for Bi arXiv:2503.19488). The gradients are calculated with harder PAW data than usual, which can change the gradients at elements other than Bi by about a tenth.", "Spin–orbit coupling is left out, which can move the gradients at and beside Bi and Sb. In our tests it moved some heavy elements' by next to nothing, and Bi's in Bi₂Se₃ by over half."], "caution": "Some of these results are doubtful; see the notes after them.", "values": {"sites": {"Bi": {"Vzz_1e21_V_per_m2": -19.4, "asymmetry": 0.56, "Vzz_axis": "at 83° to its shortest bond (to P)", "isotope": "209Bi", "quadrupole_coupling_size_MHz": 197, "highest_NQR_line_MHz": 32.1}, "Sb": {"Vzz_1e21_V_per_m2": 9.56, "asymmetry": 0.83, "isotope": "121Sb", "quadrupole_coupling_size_MHz": 126, "highest_NQR_line_MHz": 34.2}, "P": {"Vzz_1e21_V_per_m2": -3.81, "asymmetry": 0.45}}}, "structure": {"cell": {"a": 4.489, "b": 6.371, "c": 6.969, "alpha": 110.81, "beta": 103.24, "gamma": 101.68}, "sites": [["Bi", "2i", 0.1259, 0.4218, 0.3081], ["Sb", "2i", 0.2017, 0.9095, 0.3183], ["P", "2i", 0.4579, 0.8295, 0.0124]], "relaxed_in": "r²SCAN+rVV10", "starting_structure": "a calculated one from the Alexandria database"}, "ground_state": {"method": "r²SCAN+rVV10", "program": "dft", "energy_above_hull_meV_per_atom": 93, "magnetic_order": "none"}, "notes_on_the_results": {"notes": ["By Löwdin's projections, Bi's p orbital along the axis of Vzz holds 1.05 electrons, and the two across it 0.96 each on average. These counts move charge from anions to cations, so they compare only between sites with like neighbours, and to about 0.03 electron. In our tests an imbalance of under 0.2 electron followed the gradient poorly.", "At Sb and P, a coarser mesh of k-points may change the gradient by up to a quarter, or by 0.04 × 10²¹ V/m² where it is small.", "Where the asymmetry is near 1, Vzz's sign and axis say little.", "The remaining notes are on the crystal's structure and ground state.", "Spin–orbit coupling takes the ground state's density of states at the Fermi level from 0.17 to 0.13 per eV per atom."]}, "run_times": {"this_property": ["r²SCAN+rVV10 single point with electric field gradients, 2 runs (6 atoms, 800 eV cutoff): 47 s (1,134 k-points) and 95 s (2,376 k-points) on 16 vCPUs (AMD EPYC).", "r²SCAN+rVV10 single point (6 atoms, 539 k-points): 16 s on 16 vCPUs (AMD EPYC).", "Together these used 42 vCPU-minutes."]}}